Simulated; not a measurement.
{"series": "A free film of tetragonal (P4₂/nmc) ZrO2 with (112) faces, 8 layers of cations thick, bare", "what_changes": "the strain", "about": "These values are gathered from the members' own records, and the series may have further members that aren't given here. A pair of members is compared in the methods that have both. The methods disagree on it if two put it in opposite orders, each by more than any stated margin, and it's otherwise too close to tell if one is within that margin. Signs are counted likewise. A percentage is null where the mean size is within the margin. Agreement between methods doesn't show that they're right.", "quantities": [{"quantity": "the mean surface energy of its two faces, in J/m²", "methods_and_checks": ["Single points, in VASP unless another code is named, on r²SCAN+rVV10 structures that the learned potential PET-MAD searched, at 0 K with static nuclei. One-shot HSE06 is HSE06's energy and levels on r²SCAN+rVV10's orbitals, without self-consistency. r²SCAN+rVV10's bare surface energies, as means over Wulff shapes, against 17 measured on oxides, nearly all by calorimetry on powders: 28% off on average (our mark is 25%), and 7 are too large in size; the changes between them are 79% off (mark 50%), and 37 of 49 go the right way. This missed our marks. The measurements disagree too: monoclinic ZrO2 has 3.45 J/m² by its heat of solution (Radha et al., 2009), and 1.93 by that of adsorbing water (Drazin and Castro, 2015). r²SCAN+rVV10's shifts of the outer atoms, against 18 from diffraction on TiO2, Al2O3, MgO and ZnO: 64% off on average (our mark is 40%), and 12 are too large in size; 16 of 18 have the right sign. This missed our marks. A search with twice the effort, from another seed, found a lower form, by over 0.02 J/m², in 0 of 40 bare films that keep their phase. The largest gain was 0.00 J/m², or 0% of their mean surface energy. The records give the forms so found, but a film with no such start may have missed as much."], "members": [{"member": "at -3% biaxial strain", "note": "A film that we count as having left this phase is 0.04 J/m² lower in r²SCAN+rVV10.", "r²SCAN+rVV10": 1.859, "r²SCAN": 1.611, "PBEsol": 1.512, "LDA": 1.769, "one-shot HSE06": 1.507, "HSE06": 1.504}, {"member": "at -1.5% biaxial strain", "r²SCAN+rVV10": 1.899, "r²SCAN": 1.65, "PBEsol": 1.557, "LDA": 1.822, "one-shot HSE06": 1.544, "HSE06": 1.543}, {"member": "at its crystal's own lattice", "note": "A film that we count as having left this phase is 0.11 J/m² lower in r²SCAN+rVV10. Any faces with which it leaves its phase are passed over, so its faces needn't be those that it has at other thicknesses.", "r²SCAN+rVV10": 1.909, "r²SCAN": 1.656, "PBEsol": 1.565, "LDA": 1.837, "one-shot HSE06": 1.533, "HSE06": 1.535}, {"member": "at +1.5% biaxial strain", "note": "A film that we count as having left this phase is 0.21 J/m² lower in r²SCAN+rVV10. Any faces with which it leaves its phase are passed over, so its faces needn't be those that it has at other thicknesses.", "r²SCAN+rVV10": 1.933, "r²SCAN": 1.687, "PBEsol": 1.572, "LDA": 1.82, "one-shot HSE06": 1.543, "HSE06": 1.544}, {"member": "at +3% biaxial strain", "note": "A film that we count as having left this phase is 0.13 J/m² lower in r²SCAN+rVV10. Any faces with which it leaves its phase are passed over, so its faces needn't be those that it has at other thicknesses.", "r²SCAN+rVV10": 1.826, "r²SCAN": 1.604, "PBEsol": 1.468, "LDA": 1.66, "one-shot HSE06": 1.467, "HSE06": 1.467}, {"member": "with its lattice free", "note": "It has left its phase, as it was cut, and its middle fits the monoclinic (P2₁/c) crystal."}], "agreement": {"margin": 0.02, "all methods": {"on_each_member's_sign": {"agree": 5, "disagree": 0}, "on_each_pair's_order": {"agree": 6, "disagree": 0, "too_close_to_tell": 4}}, "r²SCAN against r²SCAN+rVV10": {"on_each_member's_sign": {"agree": 5, "disagree": 0}, "on_each_pair's_order": {"agree": 8, "disagree": 0, "too_close_to_tell": 2}, "mean_difference": -0.244, "mean_absolute_difference_as_percent_of_the_mean_size": 12.9, "mean_absolute_difference_in_changes_between_members_as_percent_of_their_mean_size": 24.6}, "PBEsol against r²SCAN+rVV10": {"on_each_member's_sign": {"agree": 5, "disagree": 0}, "on_each_pair's_order": {"agree": 7, "disagree": 0, "too_close_to_tell": 3}, "mean_difference": -0.35, "mean_absolute_difference_as_percent_of_the_mean_size": 18.6, "mean_absolute_difference_in_changes_between_members_as_percent_of_their_mean_size": 19.7}, "LDA against r²SCAN+rVV10": {"on_each_member's_sign": {"agree": 5, "disagree": 0}, "on_each_pair's_order": {"agree": 7, "disagree": 0, "too_close_to_tell": 3}, "mean_difference": -0.104, "mean_absolute_difference_as_percent_of_the_mean_size": 5.5, "mean_absolute_difference_in_changes_between_members_as_percent_of_their_mean_size": 84.8}, "one-shot HSE06 against r²SCAN+rVV10": {"on_each_member's_sign": {"agree": 5, "disagree": 0}, "on_each_pair's_order": {"agree": 7, "disagree": 0, "too_close_to_tell": 3}, "mean_difference": -0.366, "mean_absolute_difference_as_percent_of_the_mean_size": 19.4, "mean_absolute_difference_in_changes_between_members_as_percent_of_their_mean_size": 36.7}, "HSE06 against r²SCAN+rVV10": {"on_each_member's_sign": {"agree": 5, "disagree": 0}, "on_each_pair's_order": {"agree": 7, "disagree": 0, "too_close_to_tell": 3}, "mean_difference": -0.367, "mean_absolute_difference_as_percent_of_the_mean_size": 19.4, "mean_absolute_difference_in_changes_between_members_as_percent_of_their_mean_size": 32.6}}}, {"quantity": "the film's energy over the compound's usual crystal, in meV per cation", "methods_and_checks": ["Single points, in VASP unless another code is named, on r²SCAN+rVV10 structures that the learned potential PET-MAD searched, at 0 K with static nuclei. One-shot HSE06 is HSE06's energy and levels on r²SCAN+rVV10's orbitals, without self-consistency. r²SCAN+rVV10's bare surface energies, as means over Wulff shapes, against 17 measured on oxides, nearly all by calorimetry on powders: 28% off on average (our mark is 25%), and 7 are too large in size; the changes between them are 79% off (mark 50%), and 37 of 49 go the right way. This missed our marks. The measurements disagree too: monoclinic ZrO2 has 3.45 J/m² by its heat of solution (Radha et al., 2009), and 1.93 by that of adsorbing water (Drazin and Castro, 2015). r²SCAN+rVV10's shifts of the outer atoms, against 18 from diffraction on TiO2, Al2O3, MgO and ZnO: 64% off on average (our mark is 40%), and 12 are too large in size; 16 of 18 have the right sign. This missed our marks. A search with twice the effort, from another seed, found a lower form, by over 0.02 J/m², in 0 of 40 bare films that keep their phase. The largest gain was 0.00 J/m², or 0% of their mean surface energy. The records give the forms so found, but a film with no such start may have missed as much."], "members": [{"member": "at -3% biaxial strain", "note": "A film that we count as having left this phase is 0.04 J/m² lower in r²SCAN+rVV10.", "r²SCAN+rVV10": 629.3, "r²SCAN": 587.3, "PBEsol": 537.8, "LDA": 559.2, "one-shot HSE06": 559.9, "HSE06": 558.1}, {"member": "at -1.5% biaxial strain", "r²SCAN+rVV10": 608.1, "r²SCAN": 561.1, "PBEsol": 523.3, "LDA": 559.9, "one-shot HSE06": 540.1, "HSE06": 538.5}, {"member": "at its crystal's own lattice", "note": "A film that we count as having left this phase is 0.11 J/m² lower in r²SCAN+rVV10. Any faces with which it leaves its phase are passed over, so its faces needn't be those that it has at other thicknesses.", "r²SCAN+rVV10": 611.6, "r²SCAN": 557.6, "PBEsol": 530.2, "LDA": 584.7, "one-shot HSE06": 538.9, "HSE06": 538.2}, {"member": "at +1.5% biaxial strain", "note": "A film that we count as having left this phase is 0.21 J/m² lower in r²SCAN+rVV10. Any faces with which it leaves its phase are passed over, so its faces needn't be those that it has at other thicknesses.", "r²SCAN+rVV10": 649.0, "r²SCAN": 590.4, "PBEsol": 563.1, "LDA": 627.3, "one-shot HSE06": 571.1, "HSE06": 570.1}, {"member": "at +3% biaxial strain", "note": "A film that we count as having left this phase is 0.13 J/m² lower in r²SCAN+rVV10. Any faces with which it leaves its phase are passed over, so its faces needn't be those that it has at other thicknesses.", "r²SCAN+rVV10": 667.6, "r²SCAN": 608.3, "PBEsol": 579.4, "LDA": 643.3, "one-shot HSE06": 593.6, "HSE06": 592.7}, {"member": "with its lattice free", "note": "It has left its phase, as it was cut, and its middle fits the monoclinic (P2₁/c) crystal.", "r²SCAN+rVV10": 441.1, "r²SCAN": 384.3, "PBEsol": 352.2, "LDA": 405.8, "one-shot HSE06": 355.6, "HSE06": 355.3}], "agreement": {"margin": 3.0, "all methods": {"on_each_member's_sign": {"agree": 6, "disagree": 0}, "on_each_pair's_order": {"agree": 12, "disagree": 2, "too_close_to_tell": 1}}, "r²SCAN against r²SCAN+rVV10": {"on_each_member's_sign": {"agree": 6, "disagree": 0}, "on_each_pair's_order": {"agree": 14, "disagree": 1}, "mean_difference": -53.0, "mean_absolute_difference_as_percent_of_the_mean_size": 8.8, "mean_absolute_difference_in_changes_between_members_as_percent_of_their_mean_size": 9.7}, "PBEsol against r²SCAN+rVV10": {"on_each_member's_sign": {"agree": 6, "disagree": 0}, "on_each_pair's_order": {"agree": 15, "disagree": 0}, "mean_difference": -86.8, "mean_absolute_difference_as_percent_of_the_mean_size": 14.4, "mean_absolute_difference_in_changes_between_members_as_percent_of_their_mean_size": 5.1}, "LDA against r²SCAN+rVV10": {"on_each_member's_sign": {"agree": 6, "disagree": 0}, "on_each_pair's_order": {"agree": 13, "disagree": 1, "too_close_to_tell": 1}, "mean_difference": -37.8, "mean_absolute_difference_as_percent_of_the_mean_size": 6.3, "mean_absolute_difference_in_changes_between_members_as_percent_of_their_mean_size": 25.3}, "one-shot HSE06 against r²SCAN+rVV10": {"on_each_member's_sign": {"agree": 6, "disagree": 0}, "on_each_pair's_order": {"agree": 14, "disagree": 0, "too_close_to_tell": 1}, "mean_difference": -74.6, "mean_absolute_difference_as_percent_of_the_mean_size": 12.4, "mean_absolute_difference_in_changes_between_members_as_percent_of_their_mean_size": 9.0}, "HSE06 against r²SCAN+rVV10": {"on_each_member's_sign": {"agree": 6, "disagree": 0}, "on_each_pair's_order": {"agree": 14, "disagree": 0, "too_close_to_tell": 1}, "mean_difference": -75.6, "mean_absolute_difference_as_percent_of_the_mean_size": 12.6, "mean_absolute_difference_in_changes_between_members_as_percent_of_their_mean_size": 8.3}}}, {"quantity": "the film's gap, in eV", "methods_and_checks": ["Single points, in VASP unless another code is named, on r²SCAN+rVV10 structures that the learned potential PET-MAD searched, at 0 K with static nuclei. One-shot HSE06 is HSE06's energy and levels on r²SCAN+rVV10's orbitals, without self-consistency. The crystals' ionisation energies in HSE06, one-shot or self-consistent, against 9 from photoemission on oxides and GaN: 7% off on average (our mark is 10%), and 3 are too large in size; the changes between them are 71% off (mark 50%), and 24 of 27 go the right way. This missed our marks. A search with twice the effort, from another seed, found a lower form, by over 0.02 J/m², in 0 of 40 bare films that keep their phase. The largest gain was 0.00 J/m², or 0% of their mean surface energy. The records give the forms so found, but a film with no such start may have missed as much. One-shot gaps are wider than self-consistent ones by 10% in TiO2, 32% in CeO2, and within 5% of them in our other compounds that had both."], "members": [{"member": "at -3% biaxial strain", "note": "A film that we count as having left this phase is 0.04 J/m² lower in r²SCAN+rVV10.", "r²SCAN+rVV10": 3.44, "one-shot HSE06": 4.66, "HSE06": 4.56}, {"member": "at -1.5% biaxial strain", "r²SCAN+rVV10": 3.67, "one-shot HSE06": 4.89, "HSE06": 4.78}, {"member": "at its crystal's own lattice", "note": "A film that we count as having left this phase is 0.11 J/m² lower in r²SCAN+rVV10. Any faces with which it leaves its phase are passed over, so its faces needn't be those that it has at other thicknesses.", "r²SCAN+rVV10": 3.97, "one-shot HSE06": 5.18, "HSE06": 5.07}, {"member": "at +1.5% biaxial strain", "note": "A film that we count as having left this phase is 0.21 J/m² lower in r²SCAN+rVV10. Any faces with which it leaves its phase are passed over, so its faces needn't be those that it has at other thicknesses.", "r²SCAN+rVV10": 3.91, "one-shot HSE06": 5.12, "HSE06": 5.0}, {"member": "at +3% biaxial strain", "note": "A film that we count as having left this phase is 0.13 J/m² lower in r²SCAN+rVV10. Any faces with which it leaves its phase are passed over, so its faces needn't be those that it has at other thicknesses.", "r²SCAN+rVV10": 4.03, "one-shot HSE06": 5.17, "HSE06": 5.06}, {"member": "with its lattice free", "note": "It has left its phase, as it was cut, and its middle fits the monoclinic (P2₁/c) crystal.", "r²SCAN+rVV10": 4.27, "one-shot HSE06": 5.45, "HSE06": 5.36}], "agreement": {"margin": 0.05, "all methods": {"on_each_member's_sign": {"agree": 6, "disagree": 0}, "on_each_pair's_order": {"agree": 13, "disagree": 0, "too_close_to_tell": 2}}, "one-shot HSE06 against r²SCAN+rVV10": {"on_each_member's_sign": {"agree": 6, "disagree": 0}, "on_each_pair's_order": {"agree": 13, "disagree": 0, "too_close_to_tell": 2}, "mean_difference": 1.2, "mean_absolute_difference_as_percent_of_the_mean_size": 30.8, "mean_absolute_difference_in_changes_between_members_as_percent_of_their_mean_size": 9.8}, "HSE06 against r²SCAN+rVV10": {"on_each_member's_sign": {"agree": 6, "disagree": 0}, "on_each_pair's_order": {"agree": 14, "disagree": 0, "too_close_to_tell": 1}, "mean_difference": 1.09, "mean_absolute_difference_as_percent_of_the_mean_size": 28.1, "mean_absolute_difference_in_changes_between_members_as_percent_of_their_mean_size": 9.8}}}, {"quantity": "the crystal's ionisation energy through the film's faces, as their mean, in eV", "methods_and_checks": ["Single points, in VASP unless another code is named, on r²SCAN+rVV10 structures that the learned potential PET-MAD searched, at 0 K with static nuclei. One-shot HSE06 is HSE06's energy and levels on r²SCAN+rVV10's orbitals, without self-consistency. The crystals' ionisation energies in HSE06, one-shot or self-consistent, against 9 from photoemission on oxides and GaN: 7% off on average (our mark is 10%), and 3 are too large in size; the changes between them are 71% off (mark 50%), and 24 of 27 go the right way. This missed our marks. A search with twice the effort, from another seed, found a lower form, by over 0.02 J/m², in 0 of 40 bare films that keep their phase. The largest gain was 0.00 J/m², or 0% of their mean surface energy. The records give the forms so found, but a film with no such start may have missed as much. One-shot gaps are wider than self-consistent ones by 10% in TiO2, 32% in CeO2, and within 5% of them in our other compounds that had both."], "members": [{"member": "at -3% biaxial strain", "note": "A film that we count as having left this phase is 0.04 J/m² lower in r²SCAN+rVV10.", "r²SCAN+rVV10": 7.2, "one-shot HSE06": 7.92, "HSE06": 7.89}, {"member": "at -1.5% biaxial strain", "r²SCAN+rVV10": 7.14, "one-shot HSE06": 7.85, "HSE06": 7.82}, {"member": "at its crystal's own lattice", "note": "A film that we count as having left this phase is 0.11 J/m² lower in r²SCAN+rVV10. Any faces with which it leaves its phase are passed over, so its faces needn't be those that it has at other thicknesses.", "r²SCAN+rVV10": 7.09, "one-shot HSE06": 7.82, "HSE06": 7.79}, {"member": "at +1.5% biaxial strain", "note": "A film that we count as having left this phase is 0.21 J/m² lower in r²SCAN+rVV10. Any faces with which it leaves its phase are passed over, so its faces needn't be those that it has at other thicknesses.", "r²SCAN+rVV10": 7.01, "one-shot HSE06": 7.74, "HSE06": 7.73}, {"member": "at +3% biaxial strain", "note": "A film that we count as having left this phase is 0.13 J/m² lower in r²SCAN+rVV10. Any faces with which it leaves its phase are passed over, so its faces needn't be those that it has at other thicknesses.", "r²SCAN+rVV10": 6.07, "one-shot HSE06": 6.8, "HSE06": 6.74}, {"member": "with its lattice free", "note": "It has left its phase, as it was cut, and its middle fits the monoclinic (P2₁/c) crystal."}], "agreement": {"margin": 0.05, "all methods": {"on_each_member's_sign": {"agree": 5, "disagree": 0}, "on_each_pair's_order": {"agree": 9, "disagree": 0, "too_close_to_tell": 1}}, "one-shot HSE06 against r²SCAN+rVV10": {"on_each_member's_sign": {"agree": 5, "disagree": 0}, "on_each_pair's_order": {"agree": 9, "disagree": 0, "too_close_to_tell": 1}, "mean_difference": 0.724, "mean_absolute_difference_as_percent_of_the_mean_size": 10.5, "mean_absolute_difference_in_changes_between_members_as_percent_of_their_mean_size": 2.1}, "HSE06 against r²SCAN+rVV10": {"on_each_member's_sign": {"agree": 5, "disagree": 0}, "on_each_pair's_order": {"agree": 9, "disagree": 0, "too_close_to_tell": 1}, "mean_difference": 0.692, "mean_absolute_difference_as_percent_of_the_mean_size": 10.0, "mean_absolute_difference_in_changes_between_members_as_percent_of_their_mean_size": 5.0}}}, {"quantity": "the mean surface stress, in N/m", "methods_and_checks": ["Single points, in VASP unless another code is named, on r²SCAN+rVV10 structures that the learned potential PET-MAD searched, at 0 K with static nuclei. One-shot HSE06 is HSE06's energy and levels on r²SCAN+rVV10's orbitals, without self-consistency. It hasn't been checked against measurements. A search with twice the effort, from another seed, found a lower form, by over 0.02 J/m², in 0 of 40 bare films that keep their phase. The largest gain was 0.00 J/m², or 0% of their mean surface energy. The records give the forms so found, but a film with no such start may have missed as much."], "members": [{"member": "at -3% biaxial strain", "note": "A film that we count as having left this phase is 0.04 J/m² lower in r²SCAN+rVV10.", "r²SCAN+rVV10": 3.57}, {"member": "at -1.5% biaxial strain", "r²SCAN+rVV10": 2.94}, {"member": "at its crystal's own lattice", "note": "A film that we count as having left this phase is 0.11 J/m² lower in r²SCAN+rVV10. Any faces with which it leaves its phase are passed over, so its faces needn't be those that it has at other thicknesses.", "r²SCAN+rVV10": 1.43}, {"member": "at +1.5% biaxial strain", "note": "A film that we count as having left this phase is 0.21 J/m² lower in r²SCAN+rVV10. Any faces with which it leaves its phase are passed over, so its faces needn't be those that it has at other thicknesses.", "r²SCAN+rVV10": -0.94}, {"member": "at +3% biaxial strain", "note": "A film that we count as having left this phase is 0.13 J/m² lower in r²SCAN+rVV10. Any faces with which it leaves its phase are passed over, so its faces needn't be those that it has at other thicknesses.", "r²SCAN+rVV10": -1.76}]}]}